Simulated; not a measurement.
{"formula": "K2AgMnBr5", "space_group": "Cmc2_1", "property": "orbital make-up of the electronic states", "method": {"name": "r²SCAN+U+rVV10 (U = 1.7 eV on Mn), with Löwdin's projections of the states", "program": "our DFT code", "known_error": "In our tests on eleven compounds of Cr to Ni, VASP's U, which acts on other orbitals than our DFT code's, gave the d states 1 to 9 points more of the valence edge, in one made the lowest empty state another band's, and moved the d states' centre up by up to 0.4 eV and the anion's p down by up to 0.6 in the five where those were compared, while another choice of orbitals often changes a share by 10 to 60% of itself."}, "notes": ["Our DFT code projects the states on free atoms' orbitals, made orthogonal by Löwdin's method, and our own script averages over energy, so counts and shares are approximate.", "A shell's centre is the mean energy of the middle 80% of its filled states, over all its element's atoms, and its marks are the means around their 10% and 90% points. Its count includes its share of the bonds, so a formally empty shell has one too.", "Energies are from the valence-band top, and states are counted down to −12 eV, or −17 for K 3p and Br 4p. A shell may have gaps between its marks, so its centre is a mean and needn't be a level. Weight in a distant band can pull a mark far out, and the centre too.", "The U lowers the filled states of the shell that it acts on and raises the empty ones, so these figures depend on its size.", "The shares of the highest filled and the lowest empty state are means over any states that are degenerate with them. Those within 0.3 eV can differ, since a flatter band nearby can outweigh that state.", "These states are calculated without spin–orbit coupling, which would split Br 4p.", "The remaining notes are on the crystal's structure and ground state.", "In our tests on five chlorides and bromides, the gap in r²SCAN with a U was up to 1.5 eV too narrow.", "r²SCAN+U+rVV10 can choose the wrong magnetic order, or give one to a crystal that really has none."], "caution": "Some of these results are doubtful; see the notes after them.", "values": {"filled_shells": {"K 3p": {"electrons_per_atom": 6.0, "centre_eV": -12.19, "lower_mark_eV": -12.2, "upper_mark_eV": -12.1}, "Ag 4d": {"electrons_per_atom": 9.9, "centre_eV": -1.97, "lower_mark_eV": -3.0, "upper_mark_eV": -0.3}, "Mn 3d": {"electrons_per_atom": 5.2, "centre_eV": -3.36, "lower_mark_eV": -4.1, "upper_mark_eV": -1.3}, "Br 4p": {"electrons_per_atom": 5.6, "centre_eV": -1.79, "lower_mark_eV": -3.5, "upper_mark_eV": -0.4}}, "shares_within_0.3_eV_of_the_valence_band_top_percent": {"Br 4p": 66, "Ag 4d": 28, "Mn 3d": 4, "the rest": 2}, "shares_within_0.3_eV_of_the_conduction_band_bottom_percent": {"Br 4p": 14, "Mn 3d": 5, "the rest": 81}, "shares_of_the_highest_filled_state_percent": {"Br 4p": 63, "Ag 4d": 36, "the rest": 1}, "shares_of_the_lowest_empty_state_percent": {"Br 4p": 11, "Mn 3d": 2, "the rest": 87}}, "structure": {"cell": {"a": 4.338, "b": 19.233, "c": 12.499}, "sites": [["K", "4a", 0, 0.1076, 0], ["K", "4a", 0, 0.1288, 0.3737], ["Ag", "4a", 0, 0.2277, 0.7018], ["Mn", "4a", 0, 0.4072, 0.1589], ["Br", "4a", 0, 0.0373, 0.7351], ["Br", "4a", 0, 0.3144, 0.3317], ["Br", "4a", 0, 0.2939, 0.0436], ["Br", "4a", 0, 0.3645, 0.6877], ["Br", "4a", 0, 0.4794, 0.983]], "relaxed_in": "r²SCAN+U+rVV10 (U = 1.7 eV on Mn)", "starting_structure": "a calculated one from the Alexandria database"}, "ground_state": {"method": "r²SCAN+U+rVV10", "program": "our DFT code", "energy_above_hull_meV_per_atom": 25, "magnetic_order": "antiferromagnetic"}, "notes_on_the_results": {"notes": ["The highest energy at which K 3p holds most of the states is −12.00 eV, and the next band begins 7.75 eV above that.", "The rest of the states lies in shells that aren't named, such as most elements' outer s, or in no orbital, as between the atoms. At the conduction-band bottom it is so large that the named shells are a poor description. Most metals' empty p shells aren't projected on, so their neighbours' counts and shares take in part of that weight.", "The remaining notes are on the crystal's structure and ground state.", "The crystal's relaxation moved far from the starting structure."]}, "run_times": {"this_property": ["Our DFT code, r²SCAN+U+rVV10 single point with density of states (36 atoms, 3×3×3 k-mesh, 210-point k-mesh for the density of states, spin-polarised): 13 min on 16 vCPUs (Intel Xeon)."]}}